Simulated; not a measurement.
{"molecule": "WF5(NH2)", "what": "The cross section and rate for the ionisation of amidopentafluorotungsten by electrons, with its polarisability, in the gas", "formula": "H2F5NW", "ligands": {"NH2": "amido"}, "about": "Each species is calculated as one molecule in vacuum, in its lowest form found. Molecules are chosen to fill series, and some have never been made.", "series": ["The ions of WF5X, in the gas", "The ions of WFₙ(NH2), in the gas"], "method": {"structure": "The lowest form found of the neutral, a singlet, from starts that the learned potential OrbMol-v2 proposed. It was relaxed in ωB97X-D3(BJ), in PySCF.", "cross_section": "The binary-encounter-Bethe (BEB) model of Kim and Rudd (Phys. Rev. A 50, 3954), a formula with no fitted constant, on the binding and kinetic energies of Hartree–Fock orbitals from PySCF 2.15.1. Those are in def2-TZVP. The level with the largest share (100%) of the orbital that ωB97X-D3(BJ)'s ion lacks is moved to ωB97M-V's vertical ionisation energy, as is any that lies above that, and the others keep Hartree–Fock's energies, which are often too deep. The rates depend strongly on those levels, so they're rougher than the peak. It's the total over all the ions that a collision gives, but leaves out excitation followed by autoionisation. Orbitals of like energies are listed together. Atoms beyond Ne have that basis uncontracted, and SBKJC core potentials, after Huo and Kim (Chem. Phys. Lett. 319, 576). Ionisation from those cores is left out.", "on_G₀W₀'s_levels": "The same sum, on ωB97X-D3(BJ)'s orbitals in that basis, with their binding energies from PySCF's G₀W₀ (density-fitted, by analytic continuation), and with no level moved. Each estimates a band of the photoelectron spectrum, without spin–orbit coupling, though beyond about 20 eV a real band often breaks up into satellites. Levels that DFT puts deeper than 40 eV only keep DFT's energies, and are marked so. A level's make-up is Löwdin's, in the free atoms' orbitals.", "dipole_and_polarisability": "ωB97M-V without its VV10 term, in PySCF, with all electrons in x2c-TZVPPall and diffuse functions. The polarisability is the electronic part alone, from the dipole in small static fields."}, "checks_against_measurements": ["On 1 measured peak cross section of a transition metal's compound, BEB on Hartree–Fock's levels is off by 0.30 Å² (2.0%), but that is too few to judge. BEB on G₀W₀'s levels is off by 9.7%.", "The rates, and the cross sections away from the peak, aren't checked.", "On 23 measured first photoelectron bands of transition metals' compounds (mostly closed shells), G₀W₀ is off by a mean of 0.25 eV (2.6%) and at most 0.7 eV, which passes the limit of 5% that was set beforehand. Their deeper levels aren't checked.", "On 16 measured polarisabilities (of hydrides, halides, three metallocenes and OsO4), ωB97M-V is off by a mean of 0.31 Å³ (3.6%), which passes the limit of 6% that was set beforehand, as do its trends. It had no case like this one, so this counts as unchecked."], "vertical_ionisation_energy_eV": {"ωB97M-V": 11.57, "PBE0-D3(BJ)": 11.45, "r²SCAN-D4": 11.25, "B2GP-PLYP-D3(BJ)": 11.54, "CCSD(T)": 11.65}, "Hartree–Fock_orbitals_[binding_eV,kinetic_eV,electrons]": [[13.1, 47.0, 2, "moved to the ionisation energy"], [16.6, 66.3, 2], [17.4, 87.1, 4], [17.6, 89.3, 2], [18.1, 85.3, 6], [19.0, 78.9, 6], [19.2, 70.4, 2], [20.3, 70.0, 4], [21.0, 72.1, 4], [21.1, 53.5, 2], [22.0, 77.9, 2], [32.5, 52.0, 2], [43.0, 107.9, 6], [44.2, 103.4, 4], [61.0, 50.8, 6], [101.5, 37.3, 2], [425.2, 601.8, 2], [716.3, 1013.4, 10]], "BEB_cross_section_Å²": {"12 eV": 0.0306, "15 eV": 0.257, "20 eV": 0.964, "30 eV": 3.99, "50 eV": 7.51, "70 eV": 9.09, "100 eV": 9.91, "200 eV": 9.26, "500 eV": 6.19, "1000 eV": 3.96}, "its_peak": {"eV": 118, "Å²": 10.0}, "BEB_rate_coefficient_for_Maxwellian_electrons_m³_per_s": {"kT = 2 eV": {"value": 3.9e-17, "with_the_methods'_highest_and_lowest_ionisation_energies": [3.7e-17, 4.6e-17]}, "kT = 3 eV": {"value": 4.6e-16, "with_the_methods'_highest_and_lowest_ionisation_energies": [4.5e-16, 5.1e-16]}, "kT = 5 eV": {"value": 4.7e-15, "with_the_methods'_highest_and_lowest_ionisation_energies": [4.6e-15, 4.9e-15]}, "kT = 10 eV": {"value": 3.8e-14, "with_the_methods'_highest_and_lowest_ionisation_energies": [3.8e-14, 3.9e-14]}}, "on_G₀W₀'s_levels": {"G₀W₀_levels_[binding_eV,kinetic_eV,electrons,make-up]": [[11.8, 52.7, 2, "73% N 2p"], [14.5, 74.8, 2, "56% F 2p, 34% N 2p"], [14.5, 90.5, 2, "98% F 2p"], [14.9, 90.0, 4, "100% F 2p"], [15.4, 87.1, 6, "97% F 2p"], [16.3, 84.0, 6, "95% F 2p"], [16.8, 63.5, 2, "56% F 2p, 21% N 2p"], [17.5, 68.4, 4, "68% F 2p"], [18.0, 68.9, 4, "65% F 2p, 24% W 5d"], [18.9, 45.6, 2, "42% N 2p, 25% F 2p"], [18.9, 78.5, 2, "74% F 2p"], [28.1, 52.8, 2, "63% N 2s, 27% H 1s"], [36.5, 109.4, 6, "94% F 2s"], [37.4, 104.1, 4, "84% F 2s"], [54.2, 50.3, 6, "96% W 5p", "DFT's"], [90.1, 37.5, 2, "97% W 5s", "DFT's"], [393.5, 601.4, 2, "100% N 1s", "DFT's"], [674.5, 1012.9, 10, "100% F 1s", "DFT's"]], "BEB_cross_section_Å²": {"12 eV": 0.0122, "15 eV": 0.247, "20 eV": 2.03, "30 eV": 5.87, "50 eV": 9.93, "70 eV": 11.6, "100 eV": 12.4, "200 eV": 11.3, "500 eV": 7.39, "1000 eV": 4.69}, "its_peak": {"eV": 109, "Å²": 12.4}, "BEB_rate_coefficient_for_Maxwellian_electrons_m³_per_s": {"kT = 2 eV": 5.3e-17, "kT = 3 eV": 7.4e-16, "kT = 5 eV": 7.5e-15, "kT = 10 eV": 5.6e-14}, "agreement": "Its first level, at 11.80 eV, is 2% above ωB97M-V's vertical ionisation energy. Its peak is 24% above that on Hartree–Fock's levels, and its rate at kT = 3 eV is 60% above theirs."}, "in_ωB97M-V": {"dipole_moment_D": 3.89, "mean_polarisability_Å³": 8.43}, "atoms_in_ωB97X-D3(BJ)_Å": "W 0.000 0.000 0.000; F -0.290 1.716 0.642; F 0.809 0.889 -1.433; F 0.460 -1.526 -0.949; F 1.527 -0.142 1.014; F -1.689 -0.037 -0.727; N -0.831 -0.917 1.481; H -1.810 -1.165 1.514; H -0.337 -1.205 2.314", "run_times": ["ωB97X-D3(BJ) relaxations of a neutral species, with its vibrations, and its single points in four functionals and with spin–orbit coupling, and its ions at that structure, its Hartree–Fock orbitals and its dipole in small fields, in PySCF (9 atoms): 1,034 s on 8 vCPUs (AMD EPYC).", "ωB97X-D3(BJ) single points of a neutral and its cation, with the neutral's Hartree–Fock orbitals and G0W0 levels, in PySCF (9 atoms): 63 s on 8 vCPUs (AMD EPYC)."]}